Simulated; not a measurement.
{"material": "amorphous Sn₆₄In₃₆ oxide", "nominal_atomic_percent": {"In": 12.77, "O": 64.54, "Sn": 22.7}, "how_its_cells_were_made": "The learned potential PET-MAD-S 1.6 cooled 6 melts of about 100 atoms (starting temperature 3400 to 3800 K) at 74 to 250 K/ps, with its pressure corrected to DFT's, to 45% of their starting temperature, and then to 300 K in a few ps. VASP, in r²SCAN+rVV10 without spin, then relaxed each glass's atoms and volume at 0 K. Springs kept the hot anions from pairing. So fast a quench leaves more disorder than a real glass has, and the composition may really crystallise or unmix.", "cell": "Number 6 of 6. One cell's values scatter about the glass's.", "atoms_in_the_cell": {"In": 12, "O": 64, "Sn": 23}, "structure": {"method": "A learned potential's quench, last relaxed in r²SCAN+rVV10 by our DFT code.", "cubic_cell_side_angstrom": 10.875, "positions_angstrom": {"In": [[7.64, 4.37, 5.91], [1.61, 2.81, 8.91], [0.88, 3.3, 1.08], [5.72, 4.79, 10.76], [7.91, 9.43, 2.73], [10.02, 5.28, 3.67], [4.63, 1.52, 9.25], [2.97, 5.9, 2.53], [1.23, 5.14, 6.26], [6.27, 9.7, 5.97], [5.61, 1.43, 1.35], [9.21, 4.47, 8.63]], "O": [[3.49, 2.87, 8.16], [5.13, 2.8, 3.09], [4.85, 8.57, 4.76], [1.52, 4.52, 10.27], [8.47, 5.79, 7.2], [3.24, 9.72, 10.41], [5.87, 5.81, 6.46], [4.93, 2.89, 0.02], [6.99, 4.81, 1.63], [5.43, 8.4, 9.69], [2.41, 10.62, 4.17], [7.43, 0.73, 5.78], [2.58, 3.9, 2.24], [7.29, 6.61, 10.06], [4.43, 6.12, 0.91], [2.91, 7.31, 9.65], [1.2, 9.6, 8.85], [10.66, 0.7, 5.06], [5.72, 3.42, 5.56], [7.65, 3.2, 4.0], [2.63, 7.88, 1.92], [0.2, 3.8, 7.76], [5.15, 5.28, 8.85], [0.23, 8.91, 3.86], [3.78, 0.71, 2.18], [7.75, 3.91, 9.97], [4.76, 0.34, 5.2], [7.94, 0.78, 9.68], [10.42, 6.63, 5.27], [6.44, 10.53, 7.93], [3.7, 0.04, 7.92], [1.96, 1.64, 10.57], [0.8, 6.13, 2.63], [2.25, 9.35, 6.48], [7.66, 1.87, 1.42], [0.3, 7.85, 10.84], [10.02, 2.43, 0.11], [10.08, 8.76, 6.69], [10.01, 5.88, 9.89], [3.3, 5.1, 6.44], [6.32, 0.1, 3.14], [9.97, 4.26, 1.94], [4.43, 7.84, 7.35], [1.1, 1.8, 2.59], [7.18, 8.12, 7.08], [10.42, 10.68, 10.28], [4.67, 5.75, 3.84], [9.28, 7.73, 1.84], [6.08, 2.55, 8.04], [5.43, 0.19, 10.59], [7.85, 9.72, 0.66], [1.06, 6.73, 7.63], [8.71, 2.98, 7.03], [7.83, 8.79, 4.66], [1.05, 9.98, 1.63], [8.69, 8.82, 9.22], [9.48, 0.01, 2.43], [5.16, 8.95, 1.89], [9.59, 0.72, 7.58], [7.96, 5.81, 4.37], [2.27, 6.88, 4.93], [2.82, 2.34, 5.19], [1.3, 1.38, 7.28], [10.87, 3.87, 5.1]], "Sn": [[0.88, 8.19, 5.64], [6.13, 6.95, 8.32], [2.99, 2.24, 3.24], [4.79, 4.05, 7.26], [9.01, 7.47, 10.71], [1.13, 6.39, 9.61], [1.5, 10.59, 10.69], [9.03, 0.64, 0.54], [0.55, 8.0, 2.01], [4.2, 6.79, 5.59], [6.28, 1.68, 4.49], [0.44, 0.06, 3.35], [2.79, 0.52, 6.12], [10.58, 2.18, 6.32], [3.12, 9.0, 8.39], [10.17, 9.9, 8.37], [8.62, 7.4, 5.89], [8.48, 3.6, 0.89], [7.63, 1.32, 7.73], [4.08, 8.05, 0.45], [6.23, 4.59, 3.43], [4.3, 9.98, 3.37], [6.82, 9.89, 9.8]]}}, "density": {"method": "The volume that VASP's r²SCAN+rVV10 gave after the learned potential's quench.", "known_error": "It was 4% from the measured density (root mean square) in 45 oxide glasses and dense films.", "g_per_cm3": 6.63}, "thermal_conductivity": {"method": "Calculated by the harmonic theory of Allen and Feldman, in r²SCAN+rVV10 without spin, by our plane-wave PAW DFT code. That relaxed the cell's atoms again at its volume, to 0.003 eV/Å, and found its force constants by perturbation theory, at 500 eV and Γ. They were interpolated to 4×4×4 wavevectors, with the long-ranged forces of the Born charges. A mode's diffusivity sums its couplings to the others by the heat flux, and we gave that sum's delta function a Gaussian's standard deviation of 1.1 meV, which is four spacings of the lower half of the modes. The modes have Bose–Einstein statistics, and the structure is frozen at every temperature. Anharmonicity, the long free paths of sound waves, any electrons' heat and a film's interfaces are left out.", "known_error": "It usually reads low, and it failed its check on films. For about 55 bulk oxide glasses at room temperature, it gave a median 0.8 of the measured value, and 0.65 to 1.1 for eight in ten. About a quarter of those were measured as diffusivities, which we multiplied by our own heat capacities. For 19 oxide and nitride films the median was 0.8 too, but that range was 0.5 to 1.6, and it predicted the changes between one laboratory's films no better than assuming none. In–Zn and In–Ga–Zn oxides read 0.45 to 0.75, and no oxide of Hf or Zr could be checked. Other temperatures are nearly unchecked, and the cold values can be much lower still, as Si₃N₄'s was at 100 K.", "at_300_k_w_per_m_k": 0.78, "along_x_y_and_z_at_300_k_w_per_m_k": [0.74, 0.782, 0.819], "by_temperature_w_per_m_k": {"100 K": 0.434, "150 K": 0.571, "200 K": 0.667, "250 K": 0.734, "300 K": 0.78, "400 K": 0.838, "500 K": 0.869, "600 K": 0.888}}, "dielectric_response": {"method": "Perturbation theory in r²SCAN+rVV10 by our DFT code, on a shifted 2×2×2 mesh, with the ions' part from the harmonic modes at Γ. One soft mode can dominate that part in a cell.", "known_error": "These weren't themselves checked against measurements. In 356 oxide cells both constants were a median 2% above those of a method in VASP, whose static constant erred by about 25% against measured oxides. That one was 1.6 to 1.8 times too high for five of nine films with much La or Zr, and only 0.4 to 0.6 of the four highest measured constants, those of Nb₂O₅, SrTa₂O₆, LaLuO₃ and a bismuth borate.", "electronic_dielectric_constant": 4.33, "static_dielectric_constant": 15.0, "mean_born_charges_e": {"In": 3.34, "O": -2.09, "Sn": 4.08}}, "notes_on_the_results": {"remarks": ["2 of the 6 melts showed Bragg peaks at first, and ended amorphous only when cooled again, faster."]}, "run_times": ["r²SCAN+rVV10 relaxation, perturbation theory with a field and Allen–Feldman sums in our DFT code (99 atoms): 754 s on 16 vCPUs (AMD EPYC)."]}